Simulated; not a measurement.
{"title": "Selective deposition: Hf(OiPr)₄ [tetraisopropoxohafnium] on a layer of the inhibitor SiMe₃(NMe₂) [(dimethylamino)trimethylsilane] on bare W(110)", "layer": {"each_molecule_binds_by": "SiMe₃(NMe₂) → SiC₅H₁₄N* + ½ H₂", "molecules_in_the_full_cell": 3, "molecules_per_nm2": 2.0, "note": "The layer is taken as given here, whether or not it would form and last at a process's temperature."}, "notation": "A star marks what is bound to the surface, and an inhibitor's group is written as its formula in square brackets.", "series": [{"series": "Selective deposition: Hf(OiPr)₄ [tetraisopropoxohafnium] on a layer of SiMe₃(NMe₂) [(dimethylamino)trimethylsilane] on each surface", "what_changes": "the surface"}, {"series": "Selective deposition: each precursor on a layer of SiMe₃(NMe₂) [(dimethylamino)trimethylsilane] on bare W(110)", "what_changes": "the precursor"}, {"series": "Selective deposition: Hf(OiPr)₄ [tetraisopropoxohafnium] on a layer of each inhibitor on bare W(110)", "what_changes": "the inhibitor"}], "method": {"slab": "The slab was cut from the bulk crystal, with 4 atomic layers. The lowest 2 are held at the bulk's places. Its pattern was then repeated in a wider cell. Learned potentials proposed the layer's packing. For this record DFT relaxed all but the 42 held atoms of the slab's 147 (W₈₄Si₃C₁₅H₄₂N₃), in a periodic cell of 12.94 by 12.94 Å at 118° (1.48 nm²) that is 32.5 Å high. Those atoms and that height are the full layer's.", "dft": "Plane-wave PAW DFT, with a cutoff of 540 eV (around which the plane waves fade out), a 2×2 mesh of k-points shifted from Γ by 0.5 and 0.5 of a step, Gaussian smearing of 0.2 eV and a dipole correction. Each gas is one molecule in a box, at the same cutoff. Structures were converged on r²SCAN+rVV10's own forces, to 0.05 eV/Å, or at worst 0.1, unless a doubt says otherwise, by our optimiser, in which a learned potential only chooses the next point. Each energy is then a single point with a search for lower electronic states, magnetic ones included. The values in optB88-vdW and rev-vdW-DF2 are such single points on r²SCAN+rVV10's structures, and not those methods' own minima or saddles.", "search": "The structures were proposed by the potential PET-MAD (PET-MAD-S 1.6, learned from r²SCAN without spin), with D3(BJ) added. For binding, the whole precursor was dropped on the layer from up to 32 starts, and the lowest were briefly annealed with the layer. A reaction's own start counts as bound too, unless the potential's way in to it has a hump that would hinder it. A lower start behind such a hump is noted, or listed as a reaction if it binds by over 1.8 eV. Each search's energies count from the lowest, in DFT, of a few forms of the layer alone, among them any lower one that it had itself made. These reactions were searched, unless a note says otherwise: the sort that is fastest on the clean face and up to two others, at the roomiest places that the layer leaves, and the likeliest of a few sorts of attack on the inhibitor. For each, the precursor was lowered into the layer from up to 32 starts, held with its bonds half made, and annealed. The lowest structures were climbed to saddles, or scanned along those bonds. Where the top was low, the precursor was also drawn back out by stages, to look for a higher point on its way in. DFT then converged the best path's top and its products, but didn't follow the path between them. A saddle has a negative curvature in DFT along the reacting bonds, and may have soft unstable motions besides. Where none was reached, the top is a structure that springs held, without the springs' energy, which can lie above or below the true saddle. Where the way in has a top too, the values are for the one whose free energy at 500 K is estimated to be higher, and each rate takes whichever is higher by its own method and temperature. A second learned potential also annealed some of the best structures, and its structure is used where DFT found that clearly lower. A lower pose or path, or another reaction altogether, may exist.", "states": "All of these are r²SCAN+rVV10's, unless a key names another method. An atom's number is its place in the cell, and a bonded neighbour is any atom within about 1.3 times the sum of the covalent radii, which at a saddle can be a mere contact. Energies count from the surface before the step, with any arriving gas far away. Atoms' moments are Hirshfeld's. The dipole is the whole cell's, and is positive where its positive end is on top. The room above a site is the mean distance to the inhibitors' nearest heavy atom from points 1.5, 3 and 4.5 Å above it, each counted up to 6 Å. Positions are those of the precursor and the atoms that hold it, with the vacuum along +z.", "rates": "Rates are by transition-state theory, from each named method's energies on r²SCAN+rVV10's structures, with a value for each temperature. The spread is the range of the methods' logarithms. rev-vdW-DF2 and optB88-vdW are close kin, so their agreement shows little. Gases are ideal, with their translation, rigid rotation, symmetry number and spin. Estimated vibrations come from a rule of ours, which turns a gas's rigid motions into soft vibrations and is fitted to calculated ones, so their prefactors are only typical ones. On 919 calculated states, most of them outside that fit, it misses the free energy's thermal part by 12% on average (about 13-fold in a rate at 280 °C), and by far more with bulky ligands, so it's shifted to match a like calculated state where there is one. For a bulky precursor that is bonded or reacting on an insulator's layer, that shift instead comes from fits of ours to how tightly its structure is held, made on about 4,000 calculated states. With each face left out in turn, they miss those states' thermal part by 5% on average (about threefold in a rate at 250 °C). They're less sure in the most crowded states, and at a top that is no saddle. On a conductor's layer the same fits are used, and are less sure, since they were made on insulators. They're corrected there by half of their mean miss on the clean face, for that precursor or else for others. Every site is taken to cover 0.2 nm², to match the calculated one, to ignore its neighbours and to trap each molecule that strikes it while it's empty. Desorption follows from that by detailed balance. “At once” marks a constant over kT/h, about 10¹³ s⁻¹, where this theory fails and no spread is given. A reaction's rate is how fast an unreacted site is converted for good, if that were its only reaction. A product can fall back until its by-product leaves, or until a further step uses it up, which is assumed to take a second. Only the time that a site spends unreacted is counted, so a rate can exceed that step's. An H atom that splits off an arriving molecule on a metal is assumed not to return. The rate includes the wait for a molecule, so it can't exceed the collisions, and methods that all reach that limit may still differ on the barrier. Tunnelling, other conformers and a weakly bound molecule's free gliding are left out, so the spread isn't the whole error. These are single steps on an ideal face, and not rates of growth."}, "known_errors": ["This method's transition states missed our check against measurements: r²SCAN+rVV10 put 18 of 19, mostly of small molecules on silicon and metals, lower against the gas than experiments do, and was off by 0.38 eV on average (76% of their mean size, or 3.7 decades in a rate at 250 °C), and rev-vdW-DF2 by 0.30 eV (59%). A second check judged r²SCAN+rVV10's mean errors by pass marks that we fixed beforehand. Its measurements are mostly of small molecules, and its desorptions mostly of weakly bound ones, near 200 K. The 55 free-energy barriers to desorption from metals were 22% off, mostly too high, which passes, but is no better than guessing one value for all (rev-vdW-DF2 was 30% off, mostly too low, and misses). Without Au and Ag r²SCAN+rVV10's error is 32%, which would miss. The 31 on bare oxides and graphite were 18% off, which passes (rev-vdW-DF2 was 29% off, and misses). The 20 prefactors of desorption were 1.5 decades off, mostly too high, which only just passes, but is no better than guessing one value for all. The 16 free-energy barriers to a first reaction on metals were 26% off, mostly too low, which misses (rev-vdW-DF2 was 26% off, mostly too low, and misses). The 14 free-energy barriers to a layer's decomposition on metals were 51% off, mostly too high, which misses, and is no better than guessing one value for all (rev-vdW-DF2 was 50% off, and misses). The worst was four times too high, in a perfect layer that left its fragments no free site, and 3 more layers gave no value. The 10 chances that a precursor reacts at a collision were 4.2 decades off, too high in 8, which misses, and is no better than guessing one value for all (rev-vdW-DF2 was 4.0 decades off, too high in 8, and misses). About half of those references are our estimates from the dose that saturates a face, whereas the calculation is for its best site. The 12 chances that H₂ or CH₄ reacts at a collision with a metal were 1.6 decades off, too high in 12, which passes (rev-vdW-DF2 was 1.0 decades off, too high in 10, and passes). The 43 full layers' densities were 27% off, which misses. On metals the outcome was right for 42 of 43 molecules that react on heating, and 18 of 27 that leave whole, which misses. Another 5 of its slowest cases hadn't ended. No rate was checked for a precursor of Mo, Ru or Hf, on a native oxide, or for any precursor on a layer.", "The layer is one packing in a small periodic cell, on an ideal slab, and a missing molecule repeats in every cell. A real layer has a range of gaps, and boundaries and dirt, and can spread aside to make room. A co-reactant can also change it, as by hydrolysing a silane's remaining ligands. So these numbers don't say whether a real film grows. No barrier in a layer has been checked against a measurement.", "Forty cases on layers were searched again, from another seed and with twice the effort. In r²SCAN+rVV10, 76 bound states moved by 0.06 eV on average (5% of the binding), and three were lower by 0.2 to 0.9 eV. 126 reactions' tops moved by 0.15 eV (13% of their mean distance from the gas's level): 12 were lower by 0.2 to 1.3 eV, and 14 higher by 0.2 to 1.0. So the fastest rate at 250 °C moved over a hundredfold on 17 of 75 faces. Both searches share their potentials and their rules for sites, and can miss the same path.", "Outside the rates, energies are electronic ones, extrapolated to no smearing, with no zero-point, thermal or entropy terms and no spin–orbit coupling. They hold for this slab and coverage, and the slab's size wasn't varied for this case.", "These are calculated steps on ideal slabs, and no forecast of whether or where a film grows, even where the methods agree. A rule that we built on such steps called 22 of 50 published cases of selective deposition rightly (44%), where always saying “no selectivity” gets 25."], "on_the_full_layer": {"the_layer_alone": {"room_above_the_roomiest_site_Å": 2.4, "work_function_eV": 2.84, "dipole_e_Å": 1.8}, "binding": {"value": {"quantity": "adsorption energy of the whole precursor, which is negative where it binds", "eV": {"r²SCAN+rVV10": -0.84, "optB88-vdW": -1.09, "rev-vdW-DF2": -0.73}, "agreement": "The slab's 3 methods with dispersion agree on the sign, and span 0.36 eV, or 43% of r²SCAN+rVV10's value."}, "held_by": "no bond or hydrogen bond, going by distances", "shortest_distances_Å": {"its Hf to an inhibitor's H": 3.41}, "height_of_its_Hf_above_the_undisturbed_layer's_highest_heavy_atom_Å": 2.4, "bader_charge_of_the_bound_molecule_e": -0.02}, "reactions": [{"sort": "scission of its Hf–OiPr bond", "equation": "Hf(OiPr)₄ → Hf(OiPr)₃* + OiPr*", "outcome": "DFT converged a saddle, which in the learned potential leads from the whole precursor to the products.", "doubts": ["Some of these results are doubtful; see the notes after them."], "values": [{"quantity": "energy of the saddle, from the layer and the gas apart", "eV": {"r²SCAN+rVV10": 2.22, "optB88-vdW": 1.95, "rev-vdW-DF2": 2.43}, "agreement": "The slab's 3 methods with dispersion agree on the sign, and span 0.48 eV, or 22% of r²SCAN+rVV10's value."}, {"quantity": "barrier, from the bound precursor to the saddle", "eV": {"r²SCAN+rVV10": 3.06, "optB88-vdW": 3.05, "rev-vdW-DF2": 3.16}, "agreement": "The slab's 3 methods with dispersion span 0.11 eV, or 4% of r²SCAN+rVV10's value."}, {"quantity": "that top less the same reaction's on the clean face, each from its own reactants apart, in its own cell and at its own best site, which needn't be the same one", "eV": {"r²SCAN+rVV10": 5.7, "optB88-vdW": 5.01, "rev-vdW-DF2": 5.33}, "agreement": "The slab's 3 methods with dispersion agree on the sign, and span 0.69 eV, or 12% of r²SCAN+rVV10's value."}, {"quantity": "reaction energy with all the products on the surface, from the layer and the gas apart", "eV": {"r²SCAN+rVV10": 1.12, "optB88-vdW": 0.77, "rev-vdW-DF2": 1.26}, "agreement": "The slab's 3 methods with dispersion agree on the sign, and span 0.49 eV, or 44% of r²SCAN+rVV10's value."}], "states": [{"state": "the reaction's top", "energy_eV": 2.22, "lengths_Å": {"Hf148–O152": 3.07, "O152–W64": 2.17}, "height_of_its_Hf_above_the_undisturbed_layer's_highest_heavy_atom_Å": 0.2, "bonded_neighbours_Å": {"W64": "O152 2.17, 10 W at 2.72 to 3.27", "Hf148": "O174 1.89, O163 1.89, O185 1.92, H157 2.28, C151 2.73, C139 2.87", "O152": "C150 1.42, W64 2.17"}, "bader_charges_e": {"W64": 0.31, "Hf148": 2.57, "O152": -1.21}, "work_function_eV": 1.72, "dipole_e_Å": 2.73}, {"state": "the products on the surface", "energy_eV": 1.12, "lengths_Å": {"Hf148–O152": 5.43, "O152–W64": 1.94}, "height_of_its_Hf_above_the_undisturbed_layer's_highest_heavy_atom_Å": 2.1, "bonded_neighbours_Å": {"W64": "O152 1.94, 10 W at 2.74 to 3.27", "Hf148": "O163 1.91, O185 1.91, O174 1.92", "O152": "C150 1.41, W64 1.94"}, "bader_charges_e": {"W64": 0.47, "Hf148": 2.05, "O152": -1.16}, "moments_muB": {"cell": 1.0, "W64": 0.0, "Hf148": 0.85, "O152": 0.0}, "work_function_eV": 2.77, "dipole_e_Å": 1.87}], "notes_on_the_results": {"doubts": ["Its product has a HfC₉H₂₁O₃ with no bond to the face or the layer. Whether that would stay wasn't calculated.", "The search moved inhibitors by up to 2.5 Å across the face, and the energies include that. No barrier to those moves was calculated, so the layer may block more than this shows."]}}, {"sort": "scission of one of its C–H bonds", "equation": "Hf(OiPr)₄ → C₁₂H₂₇HfO₄* + H*, by C–H scission", "outcome": "DFT converged a saddle.", "doubts": ["Some of these results are doubtful; see the notes after them."], "values": [{"quantity": "energy of the saddle, from the layer and the gas apart", "eV": {"r²SCAN+rVV10": 0.46, "optB88-vdW": 0.35, "rev-vdW-DF2": 0.66}, "agreement": "The slab's 3 methods with dispersion agree on the sign, and span 0.31 eV, or 67% of r²SCAN+rVV10's value."}, {"quantity": "barrier, from the bound precursor to the saddle", "eV": {"r²SCAN+rVV10": 1.3, "optB88-vdW": 1.44, "rev-vdW-DF2": 1.38}, "agreement": "The slab's 3 methods with dispersion span 0.14 eV, or 11% of r²SCAN+rVV10's value."}, {"quantity": "that top less the same reaction's on the clean face, each from its own reactants apart, in its own cell and at its own best site, which needn't be the same one", "eV": {"r²SCAN+rVV10": 3.81, "optB88-vdW": 3.22, "rev-vdW-DF2": 3.42}, "agreement": "The slab's 3 methods with dispersion agree on the sign, and span 0.59 eV, or 15% of r²SCAN+rVV10's value."}, {"quantity": "reaction energy with all the products on the surface, from the layer and the gas apart", "eV": {"r²SCAN+rVV10": -0.39, "optB88-vdW": -0.35, "rev-vdW-DF2": -0.03}, "agreement": "The slab's 3 methods with dispersion agree on the sign, and span 0.36 eV, or 92% of r²SCAN+rVV10's value."}], "states": [{"state": "the reaction's top", "energy_eV": 0.46, "lengths_Å": {"C171–H176": 1.47, "H176–W82": 1.83, "C171–W82": 2.43}, "height_of_its_Hf_above_the_undisturbed_layer's_highest_heavy_atom_Å": 1.6, "bonded_neighbours_Å": {"W82": "H176 1.83, C171 2.43, 10 W at 2.72 to 3.22", "C171": "H175 1.09, H177 1.09, C172 1.52, W82 2.43", "H176": "W82 1.83"}, "bader_charges_e": {"W82": 0.25, "C171": -0.23, "H176": -0.14}, "work_function_eV": 2.75, "dipole_e_Å": 1.88}, {"state": "the products on the surface", "energy_eV": -0.39, "lengths_Å": {"C171–H176": 2.95, "H176–W82": 2.0, "C171–W82": 2.28}, "height_of_its_Hf_above_the_undisturbed_layer's_highest_heavy_atom_Å": 1.5, "bonded_neighbours_Å": {"W82": "H176 2.00, C171 2.28, 10 W at 2.69 to 3.20", "C171": "H177 1.09, H175 1.13, C172 1.53, W82 2.28, W65 2.55", "H176": "W77 1.90, W82 2.00, W78 2.06"}, "bader_charges_e": {"W82": 0.38, "C171": -0.39, "H176": -0.49}, "work_function_eV": 2.7, "dipole_e_Å": 1.93}], "positions_Å": {"the reaction's top": "W82 -0.41 5.51 12.75; Hf148 -0.30 6.37 19.12; C149 -2.61 3.97 20.80; C150 -1.11 3.71 20.81; C151 -0.77 2.36 20.19; O152 -0.44 4.73 20.10; H153 -2.82 4.95 21.24; H154 -3.15 3.22 21.38; H155 -2.99 3.96 19.78; H156 -0.75 3.72 21.84; H157 -1.13 2.31 19.16; H158 -1.24 1.55 20.76; H159 0.31 2.21 20.19; C160 -1.84 9.97 19.31; C161 -2.37 8.69 19.93; C162 -3.54 8.13 19.14; O163 -1.33 7.74 20.01; H164 -0.98 10.34 19.88; H165 -2.60 10.75 19.29; H166 -1.52 9.78 18.29; H167 -2.70 8.90 20.96; H168 -3.91 7.21 19.60; H169 -3.22 7.89 18.12; H170 -4.36 8.84 19.09; C171 -0.43 5.47 15.18; C172 -1.52 5.45 16.24; C173 -1.90 4.03 16.61; O174 -1.08 6.13 17.39; H175 0.00 6.47 15.15; H176 -1.42 5.01 14.19; H177 0.36 4.76 15.46; H178 -2.40 6.00 15.85; H179 -2.72 4.01 17.33; H180 -2.19 3.45 15.73; H181 -1.03 3.54 17.07; C182 3.37 5.45 19.61; C183 2.91 6.89 19.40; C184 3.06 7.73 20.65; O185 1.56 6.90 18.98; H186 2.78 4.98 20.40; H187 4.42 5.42 19.89; H188 3.23 4.87 18.69; H189 3.51 7.34 18.60; H190 2.69 8.74 20.47; H191 4.10 7.79 20.96; H192 2.48 7.29 21.47"}, "notes_on_the_results": {"doubts": ["Its saddle wasn't followed down to the reactants and the products.", "The search moved inhibitors by up to 2.2 Å across the face, and the energies include that. No barrier to those moves was calculated, so the layer may block more than this shows."]}}, {"sort": "an attack at the N that anchors the inhibitor, with a ligand going to the face's W", "equation": "[C₅H₁₄NSi]* + Hf(OiPr)₄ → OiPr* + [C₅H₁₄NSi]Hf(OiPr)₃*", "outcome": "DFT converged a saddle, which in the learned potential leads from the whole precursor to the products. On the way in between the inhibitors, the potential found no hump that lay above both its own top of the reaction and a level 1.1 eV under the gas.", "values": [{"quantity": "energy of the saddle, from the layer and the gas apart", "eV": {"r²SCAN+rVV10": 1.58, "optB88-vdW": 1.36, "rev-vdW-DF2": 1.84}, "agreement": "The slab's 3 methods with dispersion agree on the sign, and span 0.48 eV, or 30% of r²SCAN+rVV10's value."}, {"quantity": "barrier, from the bound precursor to the saddle", "eV": {"r²SCAN+rVV10": 2.42, "optB88-vdW": 2.46, "rev-vdW-DF2": 2.56}, "agreement": "The slab's 3 methods with dispersion span 0.14 eV, or 6% of r²SCAN+rVV10's value."}, {"quantity": "reaction energy with all the products on the surface, from the layer and the gas apart", "eV": {"r²SCAN+rVV10": 0.23, "optB88-vdW": -0.09, "rev-vdW-DF2": 0.38}, "agreement": "The slab's 3 methods with dispersion disagree on the sign, and span 0.47 eV, or 204% of r²SCAN+rVV10's value."}], "states": [{"state": "the reaction's top", "energy_eV": 1.58, "lengths_Å": {"Hf148–N98": 2.37, "Hf148–O152": 2.78, "O152–W65": 2.27}, "height_of_its_Hf_above_the_undisturbed_layer's_highest_heavy_atom_Å": -0.1, "bonded_neighbours_Å": {"W65": "O152 2.27, 10 W at 2.70 to 3.29", "N98": "C99 1.47, C97 1.48, Si85 1.80, Hf148 2.37", "Hf148": "O185 1.91, O174 1.92, O163 1.94, N98 2.37, C99 2.54", "O152": "C150 1.42, W65 2.27"}, "bader_charges_e": {"W65": 0.27, "N98": -1.48, "Hf148": 2.59, "O152": -1.23}, "work_function_eV": 2.41, "dipole_e_Å": 2.17}, {"state": "the products on the surface", "energy_eV": 0.23, "lengths_Å": {"Hf148–N98": 2.2, "Hf148–O152": 5.91, "O152–W65": 2.16}, "height_of_its_Hf_above_the_undisturbed_layer's_highest_heavy_atom_Å": 1.3, "bonded_neighbours_Å": {"W65": "O152 2.16, 10 W at 2.69 to 3.18", "N98": "C99 1.49, C97 1.49, Si85 1.85, Hf148 2.20", "Hf148": "O174 1.89, O185 1.91, O163 1.91, N98 2.20, C99 2.80, C97 2.80", "O152": "C150 1.43, W65 2.16, W82 2.17"}, "bader_charges_e": {"W65": 0.22, "N98": -1.48, "Hf148": 2.58, "O152": -1.2}, "work_function_eV": 1.65, "dipole_e_Å": 2.78}]}], "rates": {"celsius": [150, 250, 350], "gas_pressure_Pa": 10, "log10_collisions_with_a_site_per_second": [4.1, 4.1, 4.0], "the_whole_molecule": {"vibrations": "estimated", "entropy_of_adsorption_J_per_mol_K_at_250_C_and_1_bar": -230, "desorption": {"log10_prefactor_per_second_at_250_C": 19.9, "arrhenius_activation_energy_eV_at_250_C": {"r²SCAN+rVV10": 0.73, "optB88-vdW": 0.98}, "log10_rate_constant_per_second": {"r²SCAN+rVV10": [11.2, 12.9, "at once"], "rev-vdW-DF2": [12.6, "at once", "at once"], "optB88-vdW": [8.2, 10.5, 11.9], "spread": [4.4, null, null]}}, "log10_share_of_sites_taken_if_it_did_not_react": {"r²SCAN+rVV10": [-7.1, -8.8, -10.0], "rev-vdW-DF2": [-8.5, -9.9, -10.9], "optB88-vdW": [-4.1, -6.4, -7.9], "spread": [4.4, 3.5, 3.0]}}, "reactions": [{"equation": "Hf(OiPr)₄ → Hf(OiPr)₃* + OiPr*", "note": "By r²SCAN+rVV10 at 250 °C its product mostly falls back, so its rate rests on the assumed further step, and would be higher if that is quicker.", "vibrations": "estimated", "over_its_transition_state_from_the_bound_molecule": {"log10_prefactor_per_second_at_250_C": 9.0, "log10_rate_constant_per_second": {"r²SCAN+rVV10": [-26.7, -19.9, -15.2], "rev-vdW-DF2": [-27.9, -20.8, -16.0], "optB88-vdW": [-26.5, -19.7, -15.1], "spread": [1.4, 1.1, 0.9]}}, "log10_rate_per_site_per_second_if_it_were_the_only_reaction": {"r²SCAN+rVV10": [-33.8, -29.2, -27.3], "rev-vdW-DF2": [-36.3, -30.9, -28.4], "optB88-vdW": [-30.6, -26.3, -24.5], "spread": [5.7, 4.6, 3.9]}}, {"equation": "Hf(OiPr)₄ → C₁₂H₂₇HfO₄* + H*, by C–H scission", "note": "By r²SCAN+rVV10 at 150 °C its H could return within a second, so its rate holds only if that H is carried off.", "vibrations": "estimated", "over_its_transition_state_from_the_bound_molecule": {"log10_prefactor_per_second_at_250_C": 10.9, "arrhenius_activation_energy_eV_at_250_C": {"r²SCAN+rVV10": 1.11, "rev-vdW-DF2": 1.19, "optB88-vdW": 1.25}, "log10_rate_constant_per_second": {"r²SCAN+rVV10": [-2.3, 0.3, 2.0], "rev-vdW-DF2": [-3.2, -0.5, 1.3], "optB88-vdW": [-3.9, -1.1, 0.9], "spread": [1.6, 1.4, 1.1]}}, "log10_reverse_rate_constant_per_second": {"r²SCAN+rVV10": [3.4, 5.3, 6.6], "rev-vdW-DF2": [5.4, 6.9, 7.9], "optB88-vdW": [5.2, 6.8, 7.8], "spread": [2.0, 1.6, 1.3]}, "log10_chance_that_a_colliding_molecule_reacts_before_it_leaves": {"r²SCAN+rVV10": [-13.4, -12.6, -12.0], "rev-vdW-DF2": [-15.8, -14.5, -13.6], "optB88-vdW": [-12.1, -11.5, -11.1], "spread": [3.7, 3.0, 2.5]}, "log10_rate_per_site_per_second_if_it_were_the_only_reaction": {"r²SCAN+rVV10": [-9.3, -8.6, -8.0], "rev-vdW-DF2": [-11.7, -10.4, -9.6], "optB88-vdW": [-8.0, -7.5, -7.1], "spread": [3.7, 2.9, 2.5]}}, {"equation": "[C₅H₁₄NSi]* + Hf(OiPr)₄ → OiPr* + [C₅H₁₄NSi]Hf(OiPr)₃*, where the inhibitor's group is in square brackets", "vibrations": "estimated", "over_its_transition_state_from_the_bound_molecule": {"log10_prefactor_per_second_at_250_C": 8.8, "log10_rate_constant_per_second": {"r²SCAN+rVV10": [-18.8, -13.6, -10.0], "rev-vdW-DF2": [-20.5, -14.9, -11.1], "optB88-vdW": [-19.2, -13.9, -10.2], "spread": [1.7, 1.3, 1.1]}}, "log10_rate_per_site_per_second_if_it_were_the_only_reaction": {"r²SCAN+rVV10": [-25.9, -22.4, -20.3], "rev-vdW-DF2": [-29.0, -24.8, -22.1], "optB88-vdW": [-23.3, -20.3, -18.2], "spread": [5.7, 4.5, 3.9]}}]}}, "on_the_layer_with_one_molecule_missing": {"the_layer_alone": {"room_above_the_roomiest_site_Å": 4.3, "work_function_eV": 3.25, "dipole_e_Å": 1.46}, "binding": {"value": {"quantity": "adsorption energy of the whole precursor, which is negative where it binds", "eV": {"r²SCAN+rVV10": -1.22, "optB88-vdW": -1.48, "rev-vdW-DF2": -1.06}, "agreement": "The slab's 3 methods with dispersion agree on the sign, and span 0.42 eV, or 34% of r²SCAN+rVV10's value."}, "held_by": "no bond or hydrogen bond, going by distances", "shortest_distances_Å": {"its H to the face's W": 2.98}, "height_of_its_Hf_above_the_undisturbed_layer's_highest_heavy_atom_Å": 1.7, "bader_charge_of_the_bound_molecule_e": -0.14}, "reactions": [{"sort": "scission of its Hf–OiPr bond", "equation": "Hf(OiPr)₄ → Hf(OiPr)₃* + OiPr*", "outcome": "Its products didn't keep their bonds as DFT relaxed them."}], "not_searched": ["No further reaction was searched, since in the learned potential the precursor reacts freely with the face itself."], "rates": {"celsius": [150, 250, 350], "gas_pressure_Pa": 10, "log10_collisions_with_a_site_per_second": [4.1, 4.1, 4.0], "the_whole_molecule": {"vibrations": "estimated", "entropy_of_adsorption_J_per_mol_K_at_250_C_and_1_bar": -230, "desorption": {"log10_prefactor_per_second_at_250_C": 19.9, "arrhenius_activation_energy_eV_at_250_C": {"r²SCAN+rVV10": 1.11, "rev-vdW-DF2": 0.94, "optB88-vdW": 1.36}, "log10_rate_constant_per_second": {"r²SCAN+rVV10": [6.6, 9.2, 10.9], "rev-vdW-DF2": [8.6, 10.8, 12.2], "optB88-vdW": [3.6, 6.7, 8.8], "spread": [5.0, 4.1, 3.4]}}, "log10_share_of_sites_taken_if_it_did_not_react": {"r²SCAN+rVV10": [-2.5, -5.1, -6.9], "rev-vdW-DF2": [-4.5, -6.7, -8.2], "optB88-vdW": [-0.1, -2.7, -4.8], "spread": [4.4, 4.0, 3.4]}}}, "notes_on_the_results": {"doubts": ["No reaction with lasting products was found, which doesn't show that there is none."]}}, "run_times": ["annealing of the layer with the learned potential PET-MAD and D3(BJ), 2 runs (126 to 147 atoms): 424 to 437 s each on 16 vCPUs (AMD EPYC).", "search for the precursor's poses on the layer with the learned potential PET-MAD and D3(BJ), 2 runs (171 to 192 atoms): 652 to 1,279 s each on 16 vCPUs (AMD EPYC).", "search for the precursor's reaction in the layer with the learned potential PET-MAD and D3(BJ), 4 runs (171 to 192 atoms): 3,086 to 3,442 s each on 16 vCPUs (AMD EPYC).", "r²SCAN+rVV10 relaxation of a molecule in the DFT code, with the learned potential PET-MAD choosing the steps (45 atoms): 133 s on 16 vCPUs (AMD EPYC).", "r²SCAN+rVV10 single point of a molecule in the DFT code, with a search for lower electronic states (45 atoms): 87 s on 16 vCPUs (AMD EPYC).", "r²SCAN+rVV10 relaxation, with the learned potential PET-MAD choosing the steps, 19 runs (126 to 192 atoms): 66 to 1,133 s each on 16 vCPUs (AMD EPYC, Intel Xeon).", "anneals by molecular dynamics, and relaxations with a learned potential, and not DFT, 8 runs (171 to 192 atoms): 75 to 214 s each on one shared H100.", "r²SCAN+rVV10 single point, with a search for lower electronic states, 10 runs (126 to 192 atoms): 1,163 to 5,277 s each on 16 vCPUs (AMD EPYC, Intel Xeon).", "r²SCAN+rVV10 search for a saddle in the DFT code, with the learned potential PET-MAD choosing the steps, 6 runs (192 atoms): 420 to 1,519 s each on 16 vCPUs (AMD EPYC, Intel Xeon).", "r²SCAN+rVV10 relaxation, with the learned potential PET-MAD choosing the steps (192 atoms): 708 s on 32 vCPUs (AMD EPYC).", "r²SCAN+rVV10 single point, with a search for lower electronic states (192 atoms): 865 s on 32 vCPUs (AMD EPYC).", "rev-vdW-DF2 single point, with a search for lower electronic states, 9 runs (126 to 192 atoms): 584 to 2,998 s each on 16 vCPUs (AMD EPYC, Intel Xeon).", "optB88-vdW single point, with a search for lower electronic states, 9 runs (126 to 192 atoms): 721 to 2,366 s each on 16 vCPUs (AMD EPYC, Intel Xeon).", "rev-vdW-DF2 single point of a molecule in the DFT code, with a search for lower electronic states (45 atoms): 51 s on 16 vCPUs (AMD EPYC).", "optB88-vdW single point of a molecule in the DFT code, with a search for lower electronic states (45 atoms): 54 s on 16 vCPUs (AMD EPYC).", "rev-vdW-DF2 single point, with a search for lower electronic states (192 atoms): 512 s on 32 vCPUs (AMD EPYC).", "optB88-vdW single point, with a search for lower electronic states (192 atoms): 414 s on 32 vCPUs (AMD EPYC)."]}